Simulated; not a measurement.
{"formula": "MoMn2GaN", "space_group": "P4/mmm", "property": "magnetic moments under pressure", "method": {"name": "r²SCAN, from cells of slightly less and more volume with the shape and atoms relaxed, at 0 K", "program": "dft", "known_error": "In our tests of r²SCAN on three strongly magnetic metals, the net moment's fall with pressure was within 12% of the measured one in two of them, but three times too small in YFe₂, and in 29 crystals whose d ln m/d ln V was 1 or more, another meta-GGA found no magnetic order in half, and typically differed by a factor of two in the rest."}, "notes": ["r²SCAN can give V, Cr or Mn moments that are too large, or that the real metal lacks, and may then make it far too soft. In one test, on ten metals in which a third or more of the atoms were of those elements and had at least 1 μB, three bulk moduli were 24 to 43% below the measured ones, and the rest within 18%.", "The remaining notes are on the crystal's structure and ground state.", "r²SCAN can give a metal moments that are too large, or that the real one lacks, and can choose the wrong order."], "caution": "The crystal's structure or ground state is in some doubt; see the notes after the results.", "structure": {"cell": {"a": 3.93, "c": 4.1}, "sites": [["Mo", "1a", 0, 0, 0], ["Mn", "2e", 0, 0.5, 0.5], ["Ga", "1c", 0.5, 0.5, 0], ["N", "1b", 0, 0, 0.5]], "relaxed_in": "r²SCAN", "starting_structure": "a calculated one from the Alexandria database"}, "values": {"log_moment_slope_with_log_volume": 1.11, "hydrostatic_bulk_modulus_GPa": 155}, "ground_state": {"method": "r²SCAN", "program": "dft", "energy_above_hull_meV_per_atom": 19, "magnetic_order": "antiferromagnetic"}, "notes_on_the_results": {"notes": ["With 2% less and more volume (steps of 0.02 in ln V), and the shape and atoms relaxed, in the same magnetic order, the pressure changes by +3.25 and −2.97 GPa, which is a bulk modulus of 155 GPa. Each 1% of volume changes a by 0.41% and c by 0.18%.", "The integral of the spin density's size, which is 1.52 μB per atom, changes by −2.27% when squeezed and by +2.16% when stretched, so d ln m/d ln V is 1.11.", "The remaining notes are on the crystal's structure and ground state.", "In its magnetic order, a distortion strains the crystal by up to 0.3%, which is averaged out in the structure that is given."]}, "run_times": {"this_property": ["r²SCAN relaxation in a fixed cell, 6 runs (10 atoms, 9×9×9 k-mesh, spin-polarised, 1 step): 18 to 31 s each on 16 vCPUs, summing to 2.0 min."]}}